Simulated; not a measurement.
{"material": "amorphous SiO₂/largely crystalline HfO₂ with an oxide layer of 75% Ta and 25% Sn", "family": "dipole layers between amorphous silica and largely crystalline hafnia", "design": {"dopant": "Ta", "codopant": "Sn", "share": 25}, "added_cations_1e14_per_cm2": {"Sn": 1.81, "Ta": 5.44}, "method": "Learned potentials made this structure. NEP89 quenched the two films, and PET-MAD relaxed them, and then, with every mass set to 25 u, melted the middle of the stack at 5000 K, held it at 3200 K for 4.5 ps, cooled it to 1400 K in 9 ps and then to 100 K, and relaxed it. r²SCAN at 500 eV (PAW, Γ point, dipole correction) then relaxed it for up to 12 steps, towards 0.12 eV/Å. Atoms tagged 0 stayed where the potentials put them, and those tagged 2 moved as one body. The undoped stacks' and crystalline oxides' values were calculated beforehand in the DFT code, with the same PAW files. A threshold shift is the vacuum step of a blank, which is the same stack with a layer of HfO₂, less this stack's.", "check_against_measurements": "This method missed its check: for six elements, differences between mean shifts were 0.32 V off, where 0.25 was allowed and predicting no change gives 0.44. That supports a large change's direction, and not its size. The other quantities are unchecked. No measured shift was compared for Sn.", "limits": "There is no silicon channel, gate metal or fixed charge, and the layer was put at the interface by hand. The potentials have no explicit long-range electrostatics. PET-MAD's energies favour large dipoles more than r²SCAN's do, so it probably exaggerates differences between layers. The slab's free faces can set its gap. The melt's height is fixed by an assumed volume for each oxide, which the added thickness mostly repeats.", "note": "This is one small glass. Its step scatters from glass to glass by 0.6 to 1.2 V, depending on the layer, so only the mean of many is a prediction. A state's shares are as the DFT code divides it among the atoms, and another division would give other shares.", "zero_of_the_shifts": "The blank only adds HfO₂ to HfO₂, which should shift nothing, yet its vacuum step lies 0.26 ± 0.05 V from that of the stack with no layer, for an unknown cause. So the zero of these shifts is unsure by about that much, and those from the blank were mostly more negative than the measured ones. This layer's mean shift is negative from the blank and positive from the stack with no layer, so the calculation doesn't show which way it moves a threshold.", "threshold_shift_of_all_cells_V": {"mean": -0.155, "standard_error": 0.073, "cells": 118, "mean_from_the_stack_with_no_layer": 0.145}, "r2SCAN": {"vacuum_step_hafnia_less_silica_eV": -0.465, "slab_gap_eV": 2.518, "highest_filled_state_shares": {"O": 0.95, "Si": 0.0, "Hf": 0.05, "Ta": 0.0, "Sn": 0.0}, "lowest_empty_state_shares": {"O": 0.55, "Si": 0.04, "Hf": 0.05, "Ta": 0.03, "Sn": 0.33}, "threshold_shift_V": -1.127, "largest_force_left_eV_per_angstrom": 0.493, "dopants": {"Sn": {"effective_coordination_number": 4.64, "oxygen_bond_angstrom": 2.011, "share_of_its_oxygens_on_Si": 0.4, "share_of_its_oxygens_on_Hf": 0.5}, "Ta": {"effective_coordination_number": 4.73, "oxygen_bond_angstrom": 1.918, "share_of_its_oxygens_on_Si": 0.28, "share_of_its_oxygens_on_Hf": 0.48}}, "Si_O_Si_bridges": 43, "oxygens_on_one_Si": 10, "O_O_bonds": 0}, "structure_from_the_learned_potentials": {"cell_angstrom": [10.5, 10.5, 29.0], "elements": "O O O Si O Si O Si O O O Si Si O Si O Si O O Si O O O Si Si O O O Si Si O Si O Si O Si O Si O Si O O Si O Si O O O O Si O O O O O O O O O O Si O Si O Si O O O O O Si O O O O O Hf O Hf Hf Hf Hf O O O O Hf O O Hf O O Hf O O Hf O O Hf O O O Hf O O O O Hf O Hf Hf O O O Hf O Hf O Hf O Hf O O Hf O O O O O O O O O O Hf Hf O Hf O Hf O O Hf O Ta O Ta Ta O O O O Ta Ta Sn O O O Sn O O O O Ta O O O O O O O", "tags": "000101100101110000010110110111000110101010011011010010101100001101010001111121112211212122222212221121112121221222111212111222212112112122122112111111111111111111111111111", "positions_angstrom": [[5.747, 2.725, 7.396], [1.735, 3.892, 5.427], [0.318, 4.396, 7.573], [6.119, 3.21, 8.888], [6.294, 5.914, 7.256], [3.573, 4.088, 10.432], [10.169, 4.725, 10.084], [0.259, 4.372, 5.946], [9.318, 0.576, 5.165], [2.194, 4.056, 9.587], [5.131, 6.697, 5.16], [8.976, 10.361, 10.887], [0.897, 4.872, 9.011], [3.953, 2.843, 11.413], [8.843, 1.992, 5.825], [10.344, 5.91, 5.543], [7.461, 5.685, 8.358], [9.013, 8.357, 5.805], [1.593, 8.544, 7.529], [5.272, 9.476, 12.734], [6.5, 4.325, 5.205], [5.633, 0.389, 12.016], [9.974, 9.619, 12.012], [5.953, 2.95, 5.806], [1.754, 7.968, 9.014], [5.96, 8.316, 11.752], [3.918, 0.04, 8.392], [1.578, 8.068, 12.606], [0.348, 8.331, 11.519], [4.329, 8.983, 8.689], [9.634, 3.344, 5.336], [9.035, 6.769, 6.007], [1.346, 0.962, 8.198], [10.017, 5.34, 11.573], [2.903, 2.691, 16.221], [6.416, 5.857, 5.626], [0.749, 8.724, 10.024], [2.049, 9.017, 6.047], [6.402, 1.957, 9.88], [10.226, 0.905, 8.228], [7.123, 6.687, 9.683], [4.352, 7.884, 7.498], [3.193, 3.701, 6.155], [1.408, 6.405, 8.974], [6.76, 8.191, 10.3], [0.735, 9.336, 5.189], [3.203, 8.322, 9.66], [10.49, 6.618, 14.598], [9.304, 1.963, 7.394], [6.61, 1.533, 11.447], [8.743, 6.346, 7.58], [9.842, 10.011, 7.502], [8.647, 4.993, 12.336], [4.4, 3.028, 5.242], [5.805, 9.001, 9.279], [3.531, 5.275, 6.636], [4.892, 4.16, 9.429], [3.71, 5.223, 11.657], [7.236, 1.981, 5.49], [2.794, 10.474, 6.154], [9.833, 9.723, 5.902], [7.792, 6.409, 5.052], [7.66, 5.78, 13.383], [8.1, 0.935, 11.694], [3.943, 6.858, 6.262], [9.758, 0.732, 9.771], [7.516, 4.09, 8.675], [10.026, 6.964, 11.484], [2.828, 7.73, 5.449], [3.059, 2.506, 7.277], [2.815, 0.906, 7.507], [8.115, 9.103, 10.334], [3.558, 10.267, 18.84], [4.922, 0.531, 16.266], [8.262, 10.072, 14.929], [1.01, 7.457, 17.71], [0.488, 5.537, 23.518], [0.407, 9.177, 14.599], [9.695, 3.935, 18.568], [0.336, 1.012, 19.87], [2.239, 8.201, 22.413], [7.487, 5.538, 23.518], [0.157, 2.129, 18.19], [3.652, 5.441, 18.414], [7.489, 6.79, 21.934], [5.624, 7.147, 15.676], [9.237, 8.201, 22.416], [0.831, 9.645, 19.329], [7.486, 4.066, 22.13], [5.734, 2.95, 22.42], [0.487, 9.316, 22.13], [9.236, 4.39, 23.945], [7.489, 0.285, 23.524], [7.485, 1.539, 21.942], [4.379, 3.426, 14.306], [0.488, 0.284, 23.524], [5.742, 9.638, 23.945], [2.237, 4.387, 23.948], [0.142, 6.08, 16.541], [2.229, 1.982, 20.14], [7.49, 9.318, 22.127], [6.144, 0.288, 19.756], [4.295, 6.901, 19.786], [1.353, 0.213, 16.858], [5.732, 1.582, 23.896], [6.194, 6.228, 18.12], [2.236, 6.83, 23.886], [0.412, 7.329, 19.775], [5.737, 6.832, 23.888], [3.986, 5.537, 23.516], [5.662, 4.304, 18.816], [3.984, 4.064, 22.128], [9.235, 9.636, 23.948], [9.239, 1.58, 23.896], [1.023, 2.053, 16.279], [9.08, 8.065, 20.161], [4.114, 6.086, 16.615], [2.235, 1.577, 23.899], [7.337, 9.198, 19.457], [5.735, 4.392, 23.942], [4.136, 1.346, 19.783], [6.596, 2.284, 15.286], [4.012, 7.969, 17.561], [2.235, 2.947, 22.423], [0.487, 6.789, 21.933], [3.988, 6.79, 21.933], [2.24, 9.635, 23.943], [5.733, 2.749, 20.329], [9.24, 6.83, 23.89], [5.349, 5.375, 20.378], [2.384, 7.705, 20.208], [0.487, 1.537, 21.941], [0.144, 5.412, 19.413], [8.804, 7.681, 16.239], [9.235, 2.949, 22.422], [2.191, 9.284, 17.865], [3.984, 1.538, 21.941], [5.74, 8.201, 22.414], [9.381, 2.726, 20.293], [3.99, 0.284, 23.523], [3.992, 9.317, 22.13], [6.62, 9.08, 17.461], [7.534, 1.79, 19.719], [0.487, 4.064, 22.131], [2.19, 9.801, 14.128], [5.786, 8.193, 20.258], [4.978, 3.977, 12.697], [8.03, 1.275, 15.83], [8.091, 7.395, 13.443], [5.329, 4.395, 16.572], [9.63, 2.108, 15.472], [8.822, 0.187, 19.851], [4.733, 2.506, 16.15], [9.172, 8.452, 14.608], [1.654, 6.245, 13.536], [6.127, 5.509, 12.936], [2.613, 6.018, 15.217], [1.849, 1.045, 14.354], [7.279, 6.193, 16.498], [6.478, 2.888, 12.316], [5.713, 9.331, 14.31], [4.732, 2.488, 18.116], [7.842, 1.196, 17.628], [5.208, 9.134, 16.211], [3.635, 9.557, 12.872], [0.583, 4.192, 16.805], [3.14, 9.129, 15.585], [7.86, 5.224, 14.882], [0.862, 4.887, 12.397], [7.609, 3.636, 18.667], [8.94, 5.489, 17.396]]}, "structure_after_r2SCAN": {"cell_angstrom": [10.5, 10.5, 29.0], "elements": "O O O Si O Si O Si O O O Si Si O Si O Si O O Si O O O Si Si O O O Si Si O Si O Si O Si O Si O Si O O Si O Si O O O O Si O O O O O O O O O O Si O Si O Si O O O O O Si O O O O O Hf O Hf Hf Hf Hf O O O O Hf O O Hf O O Hf O O Hf O O Hf O O O Hf O O O O Hf O Hf Hf O O O Hf O Hf O Hf O Hf O O Hf O O O O O O O O O O Hf Hf O Hf O Hf O O Hf O Ta O Ta Ta O O O O Ta Ta Sn O O O Sn O O O O Ta O O O O O O O", "tags": "000101100101110000010110110111000110101010011011010010101100001101010001111121112211212122222212221121112121221222111212111222212112112122122112111111111111111111111111111", "positions_angstrom": [[5.747, 2.725, 7.396], [1.735, 3.892, 5.427], [0.318, 4.396, 7.573], [6.148, 3.185, 8.895], [6.294, 5.914, 7.256], [3.573, 4.067, 10.452], [10.19, 4.622, 10.004], [0.259, 4.372, 5.946], [9.318, 0.576, 5.165], [2.245, 4.036, 9.556], [5.131, 6.697, 5.16], [9.044, 10.229, 10.863], [0.933, 4.844, 8.994], [3.958, 2.83, 11.422], [8.843, 1.992, 5.825], [10.344, 5.91, 5.543], [7.461, 5.685, 8.358], [9.013, 8.357, 5.805], [1.593, 8.544, 7.529], [5.344, 9.392, 12.705], [6.5, 4.325, 5.205], [5.642, 0.3, 11.913], [10.02, 9.413, 11.96], [5.953, 2.95, 5.806], [1.768, 7.942, 8.989], [5.95, 8.231, 11.681], [3.918, 0.04, 8.392], [1.824, 7.744, 12.09], [0.433, 8.155, 11.377], [4.333, 8.986, 8.686], [9.634, 3.344, 5.336], [9.035, 6.769, 6.007], [1.346, 0.962, 8.198], [10.087, 5.219, 11.508], [3.372, 2.369, 16.191], [6.416, 5.857, 5.626], [0.665, 8.68, 9.883], [2.049, 9.017, 6.047], [6.46, 1.881, 9.816], [10.226, 0.905, 8.228], [7.101, 6.646, 9.669], [4.352, 7.884, 7.498], [3.193, 3.701, 6.155], [1.476, 6.364, 8.954], [6.765, 8.155, 10.256], [0.735, 9.336, 5.189], [3.201, 8.328, 9.645], [10.895, 6.581, 14.254], [9.304, 1.963, 7.394], [6.68, 1.403, 11.373], [8.743, 6.346, 7.58], [9.842, 10.011, 7.502], [8.706, 4.843, 12.228], [4.4, 3.028, 5.242], [5.823, 8.991, 9.238], [3.531, 5.275, 6.636], [4.948, 4.143, 9.513], [3.664, 5.207, 11.729], [7.236, 1.981, 5.49], [2.794, 10.474, 6.154], [9.833, 9.723, 5.902], [7.792, 6.409, 5.052], [7.797, 5.666, 13.299], [8.147, 0.787, 11.684], [3.943, 6.858, 6.262], [9.786, 0.676, 9.774], [7.516, 4.09, 8.675], [10.021, 6.838, 11.342], [2.828, 7.73, 5.449], [3.059, 2.506, 7.277], [2.815, 0.906, 7.507], [8.133, 9.032, 10.269], [4.111, 10.163, 18.355], [5.556, 0.419, 16.053], [8.646, 9.921, 14.711], [1.479, 7.236, 17.419], [0.97, 5.345, 23.248], [0.791, 9.095, 14.227], [10.154, 3.776, 18.272], [0.804, 0.868, 19.604], [2.721, 8.01, 22.143], [7.969, 5.346, 23.248], [0.638, 1.935, 17.883], [4.131, 5.227, 18.169], [7.97, 6.598, 21.664], [6.029, 7.007, 15.524], [9.719, 8.009, 22.146], [1.313, 9.567, 18.936], [7.967, 3.874, 21.86], [6.216, 2.758, 22.15], [0.968, 9.124, 21.86], [9.718, 4.198, 23.675], [7.97, 0.094, 23.254], [7.967, 1.348, 21.672], [4.583, 3.281, 14.231], [0.969, 0.093, 23.254], [6.224, 9.446, 23.675], [2.719, 4.196, 23.677], [0.59, 5.976, 16.162], [2.725, 1.753, 19.849], [7.972, 9.127, 21.857], [6.616, 0.099, 19.526], [4.774, 6.701, 19.528], [1.861, -0.038, 16.285], [6.214, 1.39, 23.626], [6.73, 6.077, 18.014], [2.717, 6.638, 23.615], [0.889, 7.085, 19.506], [6.219, 6.641, 23.618], [4.468, 5.346, 23.246], [6.153, 4.155, 18.596], [4.466, 3.873, 21.858], [9.717, 9.445, 23.678], [9.72, 1.388, 23.626], [1.424, 2.043, 15.991], [9.596, 7.873, 19.884], [4.481, 5.9, 16.353], [2.716, 1.386, 23.628], [7.821, 8.998, 19.265], [6.216, 4.2, 23.672], [4.647, 1.14, 19.527], [6.988, 2.215, 14.962], [4.463, 7.698, 17.452], [2.717, 2.756, 22.153], [0.969, 6.597, 21.662], [4.469, 6.598, 21.662], [2.721, 9.444, 23.673], [6.217, 2.566, 20.074], [9.721, 6.639, 23.62], [5.818, 5.178, 20.167], [2.845, 7.588, 19.901], [0.969, 1.346, 21.671], [0.628, 5.178, 19.184], [9.261, 7.58, 15.962], [9.717, 2.758, 22.152], [2.705, 9.053, 17.61], [4.466, 1.347, 21.67], [6.222, 8.01, 22.144], [9.871, 2.553, 19.998], [4.471, 0.093, 23.253], [4.474, 9.126, 21.859], [7.097, 8.847, 17.307], [8.009, 1.612, 19.456], [0.969, 3.873, 21.86], [2.418, 9.985, 14.396], [6.237, 8.013, 20.02], [5.128, 3.88, 12.651], [8.364, 1.154, 15.565], [8.248, 7.263, 13.328], [5.752, 4.262, 16.367], [9.974, 1.957, 15.269], [9.293, 0.016, 19.564], [5.212, 2.362, 16.006], [9.518, 8.317, 14.291], [2.077, 6.072, 13.123], [6.24, 5.427, 12.883], [2.996, 5.903, 14.874], [2.078, 1.239, 14.105], [7.731, 6.165, 16.376], [6.57, 2.779, 12.214], [6.025, 9.199, 14.166], [5.259, 2.316, 17.924], [8.218, 1.068, 17.364], [5.624, 8.99, 16.085], [3.734, 9.484, 13.02], [1.028, 4.062, 16.457], [3.658, 8.994, 15.616], [8.108, 5.101, 14.767], [0.939, 4.742, 12.263], [8.101, 3.481, 18.407], [9.444, 5.396, 17.141]]}, "run_times": ["melt and quench of 2 cells with the learned potential PET-MAD, 64 runs (171 atoms): 2,475 to 5,397 s each on 4 vCPUs (AMD EPYC, Intel Xeon).", "r²SCAN relaxation, 128 runs (171 atoms): 139 to 2,448 s each on 16 vCPUs (AMD EPYC, Intel Xeon).", "HSE06 single point, 4 runs (171 atoms): 484 to 1,053 s each on 16 vCPUs (AMD EPYC, Intel Xeon)."]}